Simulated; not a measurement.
{"formula": "K2Be2F7", "space_group": "C2/m", "property": "band gap", "method": {"name": "HSE06, without phonons or spin–orbit coupling", "program": "dft", "known_error": "In our tests HSE06 and r²SCAN disagreed on which magnets are half-metals, as on Co₂MnSi and Co₂FeSi, and we have no test of one spin's gap against measurement."}, "notes": ["HSE06 exaggerates a metal's splitting of the spins, and can make a half-metal of one that really has no such gap, or no moments.", "The calculation keeps the crystal's symmetry, so it could miss a gap that needs orbitals or charges to order, or atoms to pair.", "The remaining notes are on the crystal's structure and ground state.", "r²SCAN can give a metal moments that are too large, or that the real one lacks, and can choose the wrong order."], "caution": "The crystal's structure or ground state is in some doubt; see the notes after the results.", "values": {"band_gap_eV": 0.0, "gap_of_one_spin_eV": 9.89, "sizes_of_the_largest_moments_within_atomic_spheres_μB": {"F": 0.23}}, "structure": {"cell": {"a": 7.323, "b": 8.182, "c": 5.015, "beta": 94.93}, "sites": [["K", "4g", 0, 0.2507, 0], ["Be", "4i", 0.218, 0, 0.5294], ["F", "2c", 0, 0, 0.5], ["F", "4i", 0.2771, 0, 0.8235], ["F", "8j", 0.2143, 0.3565, 0.6362]], "relaxed_in": "r²SCAN", "starting_structure": "a calculated one from the Alexandria database"}, "ground_state": {"method": "r²SCAN", "program": "dft", "energy_above_hull_meV_per_atom": 69, "band_gap_eV": 0.0, "magnetic_order": "ferromagnetic", "kind_of_order_is_decided_in_this_method": false}, "notes_on_the_results": {"notes": ["The bands touch, cross or nearly do, so any gap is under 0.05 eV.", "The band edges aren't followed once the gap has closed, so how far the bands overlap or have crossed is unknown.", "It is a half-metal in HSE06: the majority spin has a gap of 9.89 eV, with the Fermi level about 1.9 eV above the gap's lower edge.", "In r²SCAN it is a half-metal too.", "The remaining notes are on the crystal's structure and ground state.", "The magnetic order is undecided, since the lowest states are too close to rank with confidence.", "The crystal's carriers and moments are those of holes in its anions' p bands. A functional without exact exchange spreads such holes too far, and so can a hybrid on the same symmetric structure. A real crystal would probably trap them, on single anions or in bonds between two, and not be a magnetic metal."]}, "run_times": {"this_property": ["HSE06 single point with band energies (11 atoms, 135 k-points, bands at 13 k-points, spin-polarised): 65 s on 16 vCPUs (Intel Xeon)."]}}